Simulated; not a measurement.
{"formula": "ZnSe", "space_group": "F-43m", "property": "point defect", "of": {"defect": "Zn on Se's site"}, "method": {"name": "HSE06 supercell at one k-point, with the atoms relaxed from where r²SCAN left them after a search in PBEsol, and corrected for its size, with r²SCAN's changes of energy in a larger supercell of 128 atoms", "program": "VASP 6.6.1, with our DFT code for the band gap and the permittivities, and pydefect 0.10.1 for the correction", "known_error": "This sort of defect wasn't checked systematically, but donors' levels deeper than 0.1 eV were 0.3 eV from measured ones on average, and anion vacancies' 0.5 eV; those tests had no larger supercell and no relaxation in the hybrid."}, "notes": ["Only the nearest neighbours are listed, so longer bonds may be left out.", "The remaining notes are on the crystal's structure and ground state.", "The gap in r²SCAN is typically 20 to 30% too narrow, by our tests."], "caution": "Some of these results are doubtful; see the notes after them.", "structure": {"cell": {"a": 5.666}, "sites": [["Zn", "4a", 0, 0, 0], ["Se", "4c", 0.25, 0.25, 0.25]], "relaxed_in": "r²SCAN", "starting_structure": "a measured one from the Crystallography Open Database"}, "values": {"host_band_gap_eV": 2.42, "stable_charges": [2, 1, 0, -1], "transition_levels": [{"charges": "+2/+1", "above_valence_band_eV": 1.42, "below_conduction_band_eV": 0.99}, {"charges": "+1/0", "above_valence_band_eV": 1.71, "below_conduction_band_eV": 0.7}, {"charges": "0/-1", "above_valence_band_eV": 2.33, "below_conduction_band_eV": 0.09}], "capture_of_a_carrier": {"charge_before": 1, "captures": "hole", "zero_phonon_line_eV": 1.42, "relaxation_energy_eV": 0.57, "mean_phonon_energy_meV": 19, "huang_rhys_factor": 30.8, "classical_barrier_to_nonradiative_capture_eV": 0.31, "emission_peak_if_radiative_eV": 0.85, "emission_width_at_300_K_eV": 0.41}}, "ground_state": {"method": "r²SCAN", "program": "our DFT code", "energy_above_hull_meV_per_atom": 0, "magnetic_order": "none"}, "notes_on_the_results": {"notes": ["Charges from +2 to −4 were calculated, in a supercell of 54 atoms whose images lie 12.0 Å apart. There, at one mean-value k-point, away from Γ, VASP relaxed 20 defect structures with PBEsol, and then, with r²SCAN, the best at each charge that the defect held. A relaxation stops, often at its first step in the second functional, once it is predicted to gain under 4 meV more in the first or 8 meV in the second, and that gain is counted. One that runs out of steps may have up to 50 meV left. The size correction (after Kumagai and Oba) uses a static permittivity of 9.5.", "VASP then relaxed the perfect cell and seven of the defect's structures in HSE06, on the same lattice. The perfect cell's atoms hardly moved. The valence-band top is the perfect cell's highest level, moved by r²SCAN's step from its k-point to the true top, and the gap of 2.4 eV is HSE06's by our DFT code.", "With r²SCAN, VASP also relaxed the states that are stable or nearly so in a larger supercell, of 128 atoms whose images lie 16.0 Å apart, and corrected them likewise. That changed their energies by +0.03 eV at +2, +0.11 eV at +1, +0.06 eV at 0, +0.01 eV at −1 and +0.07 eV at −2. HSE06 wasn't run in that cell, and its energies at those charges are given the same changes.", "As the Fermi level rises through the gap, the defect's charge goes from +2 to +1, then 0, then −1. (+2/+1) lies 1.42 eV above the valence-band top and 0.99 eV below the conduction-band bottom. (+1/0) lies 1.71 eV above the valence-band top and 0.70 eV below the conduction-band bottom. (0/−1) lies 2.33 eV above the valence-band top and 0.09 eV below the conduction-band bottom.", "Counting from the valence-band top, the study from r²SCAN's energies, in the same gap, has (+2/+1) at 1.23 eV; (+1/0) at 1.53 eV; (0/−1) at 2.13 eV.", "At a charge of −1, with one unpaired electron and 64% of the atoms' spin on three Zn, it has 4 Zn at 2.35 to 2.50 Å, where Se had 4 Zn at 2.45 Å, and lies 0.4 Å off the site, and one Zn atom has moved 1.1 Å off its site. At a charge of 0, it has 4 Zn at 2.38 to 2.69 Å, where Se had 4 Zn at 2.45 Å, and lies 0.3 Å off the site, and one Zn atom has moved 1.0 Å off its site. At a charge of +1, with one unpaired electron and 69% of the atoms' spin on three Zn, it has 4 Zn at 2.51 to 2.93 Å, where Se had 4 Zn at 2.45 Å. At a charge of +2, it has 3 Zn at 2.68 to 2.75 Å and 1 Se at 3.26 Å, where Se had 4 Zn at 2.45 Å (of which 1 Zn is now 3.95 Å away), and lies 1.0 Å off the site.", "At a charge of −2 it can rearrange, but the best such structure that was found misses being stable by 0.45 eV where it comes nearest: it has 4 Zn at 2.28 to 2.44 Å, where Se had 4 Zn at 2.45 Å, and lies 0.7 Å off the site, and one Zn atom has moved 1.4 Å off its site.", "The defect's own relaxation in HSE06 gained 0.03 eV at +2, 0.02 eV at +1, 0.02 eV at 0, 0.01 eV at −1, 0.03 eV at −2, 0.02 eV at −3 and 0.02 eV at −4.", "At a charge of +1 the defect can capture a hole from the valence-band top, which frees 1.42 eV. The atoms then move, by 9.9 amu^½ Å in mass-weighted distance, and give 0.57 eV to phonons, so the emission peaks at 0.85 eV. Of that relaxation, 0.11 eV is the correction for the cell's size, mostly for the ions' polarisation beyond it. The motion and its forces are only those within the cell. By the forces that set off that motion, the phonons' mean energy is 19 meV, and so the Huang–Rhys factor is 31. That makes the band 0.24 eV wide at half its height in the cold, and 0.41 eV at 300 K. The two states' parabolas cross 0.31 eV up, which is the classical barrier to capture without light. Any error in HSE06's gap passes into these energies. Stiff modes rule the phonons' mean energy, so the Huang–Rhys factor is a lower bound. In our one test, HSE06 put the emission of C in GaN 0.6 eV too low.", "The level (0/−1) lies so near the conduction-band bottom that the charge −1 may not be stable. HSE06 often makes so wide a gap too narrow, by a few tenths of an eV or, in the widest, by over 2 eV, so levels may lie further from one edge or both than is given, and one just inside the true gap may be missed."]}, "run_times": {"this_property": ["Our DFT code, r²SCAN single point (2 atoms, 6×6×6 k-mesh): 4 s on 4 vCPUs (Intel Xeon).", "Our DFT code, HSE06 single point (2 atoms, 6×6×6 k-mesh): 4 s on 16 vCPUs (Intel Xeon).", "Our DFT code, r²SCAN single point with band energies (2 atoms, 7×7×7 k-mesh, bands at 4 k-points): 4 s on 4 vCPUs (Intel Xeon).", "Our DFT code, r²SCAN DFPT Γ-point phonons, permittivity and Born charges with their ground state (2 atoms, 7×7×7 k-mesh, 10×10×10 k-mesh for the density and further k-points of its own for the field's response): 21 s on 4 vCPUs (Intel Xeon).", "pydefect, finite-size charge corrections, 34 runs: 1 to 3 s each on 4 vCPUs, summing to 66 s.", "Its runs, timed or not, include those on the perfect crystal, and the semilocal search for the defect's structures."]}}